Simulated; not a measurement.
{"series": "Capture at the levels of Rh_Hf in Hf₀.₅Zr₀.₅O₂ in hafnia's polar orthorhombic form, with Hf and Zr in alternate (001) planes", "what_changes": "the charge", "about": "These values are gathered from the members' own records, and the series may have further members that aren't given here. A pair of members is compared in the methods that have both. The methods disagree on it if two put it in opposite orders, each by more than any stated margin, and it's otherwise too close to tell if one is within that margin. Signs are counted likewise. A percentage is null where the mean size is within the margin. Agreement between methods doesn't show that they're right.", "quantities": [{"quantity": "the level above the valence band, in eV", "methods_and_checks": ["DFT, in supercells of 120 to 224 sites, with the screened hybrid HSE06, r²SCAN with 1/ε∞ of exact exchange (DD-r²SCAN), the middle-range hybrid HISS and plain r²SCAN. Each has its own band edges and its own curves, along the line between the two charges' minima. A small v is a vacancy. HSE06's levels passed their lab check, missing 55 measured ones, mostly in Si, Ge and GaN, by 0.13 eV on average (10% of the gap), while HISS's and r²SCAN's failed it. HSE06's differences within a host missed by 0.14 eV, nearly their own mean size, its only three in oxides were about 0.4 eV too shallow, and no gate oxide or silicon nitride was checked."], "members": [{"member": "(+1/0)", "HSE06": 1.11, "DD-r²SCAN": 1.42, "HISS": 1.33, "r²SCAN": 0.65}, {"member": "(0/-1)", "HSE06": 1.91, "DD-r²SCAN": 2.25, "HISS": 2.27, "r²SCAN": 1.41}, {"member": "(-1/-2)", "note": "Its own record has further notes.", "HSE06": 3.59, "DD-r²SCAN": 3.84, "HISS": 4.05, "r²SCAN": 2.88}], "agreement": {"margin": 0.03, "all methods": {"on_each_member's_sign": {"agree": 3, "disagree": 0}, "on_each_pair's_order": {"agree": 3, "disagree": 0}}, "DD-r²SCAN against HSE06": {"on_each_member's_sign": {"agree": 3, "disagree": 0}, "on_each_pair's_order": {"agree": 3, "disagree": 0}, "mean_difference": 0.3, "mean_absolute_difference_as_percent_of_the_mean_size": 13.6, "mean_absolute_difference_in_changes_between_members_as_percent_of_their_mean_size": 3.6}, "HISS against HSE06": {"on_each_member's_sign": {"agree": 3, "disagree": 0}, "on_each_pair's_order": {"agree": 3, "disagree": 0}, "mean_difference": 0.347, "mean_absolute_difference_as_percent_of_the_mean_size": 15.7, "mean_absolute_difference_in_changes_between_members_as_percent_of_their_mean_size": 9.7}, "r²SCAN against HSE06": {"on_each_member's_sign": {"agree": 3, "disagree": 0}, "on_each_pair's_order": {"agree": 3, "disagree": 0}, "mean_difference": -0.557, "mean_absolute_difference_as_percent_of_the_mean_size": 25.3, "mean_absolute_difference_in_changes_between_members_as_percent_of_their_mean_size": 10.1}}}, {"quantity": "the mean of the two charges' relaxation energies, in eV", "methods_and_checks": ["DFT, in supercells of 120 to 224 sites, with the screened hybrid HSE06, r²SCAN with 1/ε∞ of exact exchange (DD-r²SCAN), the middle-range hybrid HISS and plain r²SCAN. Each has its own band edges and its own curves, along the line between the two charges' minima. A small v is a vacancy. These missed their lab check: 20 in HSE06, mostly in GaN, were too large by 0.17 eV on average (53% of their mean), as an offset and not a factor, though changes within a host were good to 28%."], "members": [{"member": "(+1/0)", "HSE06": 0.96, "DD-r²SCAN": 0.98, "HISS": 1.07, "r²SCAN": 0.78}, {"member": "(0/-1)", "HSE06": 0.91, "DD-r²SCAN": 0.92, "HISS": 0.97, "r²SCAN": 0.82}, {"member": "(-1/-2)", "note": "Its own record has further notes.", "HSE06": 1.46, "DD-r²SCAN": 1.49, "HISS": 1.59, "r²SCAN": 1.29}], "agreement": {"margin": 0.03, "all methods": {"on_each_member's_sign": {"agree": 3, "disagree": 0}}, "DD-r²SCAN against HSE06": {"on_each_member's_sign": {"agree": 3, "disagree": 0}, "on_each_pair's_order": {"agree": 3, "disagree": 0}, "mean_difference": 0.02, "mean_absolute_difference_as_percent_of_the_mean_size": 1.8, "mean_absolute_difference_in_changes_between_members_as_percent_of_their_mean_size": 3.6}, "HISS against HSE06": {"on_each_member's_sign": {"agree": 3, "disagree": 0}, "on_each_pair's_order": {"agree": 3, "disagree": 0}, "mean_absolute_difference_as_percent_of_the_mean_size": 9.0, "mean_absolute_difference_in_changes_between_members_as_percent_of_their_mean_size": 12.7}, "r²SCAN against HSE06": {"on_each_member's_sign": {"agree": 3, "disagree": 0}, "mean_difference": -0.147, "mean_absolute_difference_as_percent_of_the_mean_size": 13.2, "mean_absolute_difference_in_changes_between_members_as_percent_of_their_mean_size": 16.4}}}, {"quantity": "the classical barrier to capturing an electron, in eV, where the level is in the gap and the curves give one under 2.5", "methods_and_checks": ["DFT, in supercells of 120 to 224 sites, with the screened hybrid HSE06, r²SCAN with 1/ε∞ of exact exchange (DD-r²SCAN), the middle-range hybrid HISS and plain r²SCAN. Each has its own band edges and its own curves, along the line between the two charges' minima. A small v is a vacancy. These missed their lab check: half of 16 in HSE06 were 0.12 to 2.3 eV where the measured activation energy is under 0.09, so a high one doesn't show that the real capture is slow."], "members": [{"member": "(+1/0)", "note": "HSE06's is over 2.5."}, {"member": "(0/-1)"}, {"member": "(-1/-2)", "note": "Its own record has further notes. HSE06's, DD-r²SCAN's, HISS's and r²SCAN's rest on an extended curve.", "HSE06": 0.05, "r²SCAN": 0.02}]}, {"quantity": "the classical barrier to capturing a hole, in eV, where the level is in the gap and the curves give one under 2.5", "methods_and_checks": ["DFT, in supercells of 120 to 224 sites, with the screened hybrid HSE06, r²SCAN with 1/ε∞ of exact exchange (DD-r²SCAN), the middle-range hybrid HISS and plain r²SCAN. Each has its own band edges and its own curves, along the line between the two charges' minima. A small v is a vacancy. These missed their lab check: half of 16 in HSE06 were 0.12 to 2.3 eV where the measured activation energy is under 0.09, so a high one doesn't show that the real capture is slow."], "members": [{"member": "(+1/0)", "note": "HSE06's, DD-r²SCAN's and HISS's rest on an extended curve.", "HSE06": 0.01, "DD-r²SCAN": 0.08, "HISS": 0.02, "r²SCAN": 0.0}, {"member": "(0/-1)", "note": "HSE06's, DD-r²SCAN's, HISS's and r²SCAN's rest on an extended curve."}, {"member": "(-1/-2)", "note": "Its own record has further notes."}]}]}